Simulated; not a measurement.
{"material": "amorphous Ta₅₈Ge₃₁Al₁₁ oxide", "nominal_atomic_percent": {"Al": 3.4, "Ge": 9.58, "O": 69.09, "Ta": 17.93}, "how_its_cells_were_made": "The learned potential PET-MAD-S 1.6 cooled 6 melts of about 100 atoms (starting temperature 3900 to 4300 K) at 87 to 94 K/ps, with its pressure corrected to DFT's, to 45% of their starting temperature, and then to 300 K in a few ps. VASP, in r²SCAN+rVV10 without spin, then relaxed each glass's atoms and volume at 0 K. Springs kept the hot anions from pairing. So fast a quench leaves more disorder than a real glass has, and the composition may really crystallise or unmix.", "cell": "Number 3 of 6. One cell's values scatter about the glass's.", "atoms_in_the_cell": {"Al": 3, "Ge": 10, "O": 72, "Ta": 19}, "structure": {"method": "A learned potential's quench, last relaxed in r²SCAN+rVV10 by our DFT code.", "cubic_cell_side_angstrom": 11.302, "positions_angstrom": {"Al": [[3.27, 0.14, 9.75], [10.47, 1.78, 10.14], [9.46, 6.02, 8.69]], "Ge": [[10.25, 6.26, 3.93], [7.81, 1.61, 0.05], [3.62, 5.31, 9.66], [3.72, 5.74, 4.55], [9.13, 10.21, 10.8], [7.52, 8.31, 8.84], [4.51, 10.78, 1.44], [7.97, 3.58, 8.98], [0.41, 10.46, 9.2], [9.59, 3.0, 1.73]], "O": [[2.17, 5.25, 10.59], [8.71, 9.48, 9.31], [1.51, 8.41, 6.91], [9.01, 4.48, 7.96], [0.26, 3.06, 10.61], [10.58, 2.71, 3.13], [1.77, 3.68, 1.77], [1.24, 3.1, 7.83], [0.63, 3.26, 5.51], [8.78, 5.33, 3.99], [5.92, 0.09, 2.32], [3.78, 0.47, 0.17], [7.78, 4.41, 10.52], [1.03, 9.45, 1.96], [2.67, 8.07, 0.15], [5.46, 9.03, 4.1], [7.46, 0.94, 4.07], [6.89, 5.28, 1.64], [7.78, 11.14, 0.1], [0.28, 5.26, 3.47], [2.07, 1.74, 3.71], [4.26, 1.19, 8.79], [9.97, 1.1, 5.64], [3.65, 6.93, 8.91], [6.47, 6.48, 5.31], [1.75, 10.68, 4.59], [7.72, 7.57, 0.51], [5.13, 6.81, 11.22], [3.65, 4.01, 8.41], [11.02, 10.18, 7.65], [9.7, 1.68, 0.56], [1.47, 0.98, 1.32], [9.9, 9.14, 0.65], [3.36, 10.86, 2.74], [1.76, 5.75, 7.24], [10.09, 4.52, 1.1], [10.47, 11.24, 10.28], [8.62, 2.09, 9.76], [7.57, 8.24, 7.12], [10.66, 11.29, 3.28], [4.62, 2.54, 1.99], [8.34, 10.01, 2.96], [5.96, 8.71, 9.41], [10.06, 7.55, 2.76], [0.44, 6.59, 0.88], [6.47, 3.06, 8.29], [3.49, 9.76, 9.43], [2.58, 4.39, 4.54], [3.4, 2.41, 6.17], [0.53, 8.91, 10.0], [5.19, 4.68, 10.23], [4.93, 1.43, 4.31], [7.38, 7.44, 3.12], [4.06, 5.45, 6.29], [3.35, 2.84, 10.78], [4.39, 10.85, 5.68], [1.58, 0.37, 9.53], [7.76, 2.53, 1.7], [10.81, 7.08, 5.34], [2.87, 7.23, 4.93], [6.61, 3.71, 3.97], [4.89, 5.72, 3.32], [1.6, 0.69, 6.63], [9.84, 9.6, 5.41], [7.17, 10.2, 5.52], [10.68, 5.64, 9.85], [10.08, 7.43, 7.87], [5.02, 9.36, 0.62], [6.15, 2.01, 10.84], [10.58, 1.59, 8.39], [7.89, 6.66, 9.38], [4.72, 8.18, 6.77]], "Ta": [[0.98, 3.53, 3.6], [6.87, 5.64, 3.57], [4.35, 8.42, 10.4], [0.88, 8.31, 0.47], [5.83, 10.85, 4.36], [6.8, 5.96, 11.21], [0.36, 4.84, 11.15], [5.01, 2.72, 9.48], [6.24, 8.27, 5.76], [0.13, 1.79, 6.81], [9.19, 11.1, 4.48], [3.01, 0.78, 5.25], [2.95, 7.2, 6.88], [10.9, 8.5, 6.63], [1.25, 11.1, 2.85], [6.17, 2.17, 3.09], [2.44, 3.98, 6.72], [2.92, 2.25, 1.13], [8.58, 8.4, 2.05]]}}, "density": {"method": "The volume that VASP's r²SCAN+rVV10 gave after the learned potential's quench.", "known_error": "It was 4% from the measured density (root mean square) in 45 oxide glasses and dense films.", "g_per_cm3": 6.21}, "thermal_conductivity": {"method": "Calculated by the harmonic theory of Allen and Feldman, in r²SCAN+rVV10 without spin, by our plane-wave PAW DFT code. That relaxed the cell's atoms again at its volume, to 0.003 eV/Å, and found its force constants by perturbation theory, at 500 eV and Γ. They were interpolated to 4×4×4 wavevectors, with the long-ranged forces of the Born charges. A mode's diffusivity sums its couplings to the others by the heat flux, and we gave that sum's delta function a Gaussian's standard deviation of 1.1 meV, which is four spacings of the lower half of the modes. The modes have Bose–Einstein statistics, and the structure is frozen at every temperature. Anharmonicity, the long free paths of sound waves, any electrons' heat and a film's interfaces are left out.", "known_error": "It usually reads low, and it failed its check on films. For about 55 bulk oxide glasses at room temperature, it gave a median 0.8 of the measured value, and 0.65 to 1.1 for eight in ten. About a quarter of those were measured as diffusivities, which we multiplied by our own heat capacities. For 19 oxide and nitride films the median was 0.8 too, but that range was 0.5 to 1.6, and it predicted the changes between one laboratory's films no better than assuming none. In–Zn and In–Ga–Zn oxides read 0.45 to 0.75, and no oxide of Hf or Zr could be checked. Other temperatures are nearly unchecked, and the cold values can be much lower still, as Si₃N₄'s was at 100 K.", "at_300_k_w_per_m_k": 0.597, "along_x_y_and_z_at_300_k_w_per_m_k": [0.639, 0.608, 0.545], "by_temperature_w_per_m_k": {"100 K": 0.315, "150 K": 0.423, "200 K": 0.499, "250 K": 0.555, "300 K": 0.597, "400 K": 0.654, "500 K": 0.688, "600 K": 0.709}}, "dielectric_response": {"method": "Perturbation theory in r²SCAN+rVV10 by our DFT code, on a shifted 2×2×2 mesh, with the ions' part from the harmonic modes at Γ. One soft mode can dominate that part in a cell.", "known_error": "These weren't themselves checked against measurements. In 356 oxide cells both constants were a median 2% above those of a method in VASP, whose static constant erred by about 25% against measured oxides. That one was 1.6 to 1.8 times too high for five of nine films with much La or Zr, and only 0.4 to 0.6 of the four highest measured constants, those of Nb₂O₅, SrTa₂O₆, LaLuO₃ and a bismuth borate.", "electronic_dielectric_constant": 3.71, "static_dielectric_constant": 14.7, "mean_born_charges_e": {"Al": 3.28, "Ge": 3.65, "O": -2.21, "Ta": 5.94}}, "run_times": ["r²SCAN+rVV10 relaxation, perturbation theory with a field and Allen–Feldman sums in our DFT code (104 atoms): 748 s on 16 vCPUs (AMD EPYC)."]}